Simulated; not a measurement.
{"material": "Cu(001) on CaMoO₄(112) (scheelite structure)", "family": "metal films on oxides and halides", "design": {"metal": "Cu(001)", "substrate": "CaMoO4(112)"}, "interface": "Cu(001) on CaMoO₄(112) (scheelite structure)", "metal_structure": "fcc", "model": "A clean film on a clean face, at 0 K. It is strained to a common cell with at least six of its atoms to a layer, and never to a smaller one or a multiple of that, even where the two lattices match, so it usually meets the face at many different sites. The work of adhesion is the work to part them, or twice the metal's surface energy if that is less. The contact angle follows from it by the Young–Dupré equation.", "method": "r²SCAN+rVV10 with PAW at 450 eV, in the DFT code. The learned potential PET-MAD searched for the face's reconstruction and the film's placing, and DFT relaxed the lowest that it found, with the ceramic's lower half held and the film's outer layers rigid. There is no dipole correction. Each material's crystal and surface energy, and an insulator's band edges, were calculated once beforehand, and aren't among this design's timed runs.", "check_against_measurements": {"summary": "The work of adhesion was compared with published wetting, mostly read at second hand (Harding 1970, Ogino 1973, Li 1992, Gladkikh 2015, and others). Nearly all is of liquid drops, whose works were divided by 0.78, the median ratio of the liquids' measured tensions to the calculated surface energies. On 46 pairs, changes were 0.73 J/m² off, against 0.84 for predicting none, but changes of substrate alone were no better than predicting none, and Fe, Co and Ni on silica came out about 1 J/m² too low. So the least change is supported only for a change of metal. A single contact angle, fitted to all pairs, does better, at 0.60. Pairs that reacted in the laboratory were left out, though some are allowed here, such as Ti on MgO. The angle was not scored, and the height and the barrier are unchecked. Three pairs that were found later, on Y₂O₃ and BaTiO₃, were missed by 0.4 to 0.6 J/m², and leave those figures nearly as they are. Only 16 of the listed crystals were compared, so the rest are unchecked, as are films of Sb, Bi and compounds.", "properties": {"work of adhesion": {"bar": "missed, with an error in a change of 0.73 J/m² where at most 0.45 was allowed, and 73% of signs right where 80% were needed", "least_change_taken_as_resolved": "0.8 J/m²"}}, "failed": {"a work of adhesion's change between two substrates": "an error in a change of 0.68 J/m², against a bar of 0.45 and 0.60 for predicting no change"}}, "warnings": ["A barrier below about 1 eV may be no barrier at all, since r²SCAN's Fermi level stops near its own conduction edge, which lies up to 0.8 eV below HSE06's.", "There is no Hubbard U, and no spin unless the metal is a magnet, so electrons that pass to the oxide's cations are poorly described."], "work_of_adhesion_J_per_m2": 0.79, "work_to_part_J_per_m2": 0.79, "work_to_part_before_sides_relax_J_per_m2": 1.01, "work_to_part_by_PET_MAD_J_per_m2": 0.55, "given_back_as_sides_relax_J_per_m2": {"film": 0.06, "ceramic": 0.16}, "contact_angle_degrees": 127, "metal_surface_energy_J_per_m2": 2.02, "ceramic_surface_energy_mean_of_both_faces_J_per_m2": 0.8, "first_layer_above_highest_ceramic_atom_angstrom": 1.44, "first_layer_to_nearest_ceramic_atom": {"Cu–O": {"least_angstrom": 1.93, "mean_angstrom": 2.59, "film_atoms": 8, "film_atoms_near_the_least": 3, "near_means_within_angstrom": 0.35}, "Cu–Ca": {"least_angstrom": 3.17, "mean_angstrom": 3.64, "film_atoms": 8, "film_atoms_near_the_least": 3, "near_means_within_angstrom": 0.35}, "Cu–Mo": {"least_angstrom": 3.16, "mean_angstrom": 3.77, "film_atoms": 8, "film_atoms_near_the_least": 3, "near_means_within_angstrom": 0.35}}, "in_the_top_angstrom_of_a_cell_of_the_bare_face": "2 O", "area_angstrom2": 49.6, "film_principal_strains": [0.033, -0.053], "angle_as_laid_between_film_shortest_in_plane_bond_and_face_shortest_repeat_degrees": 47.5, "k_mesh": [4, 4, 1], "electron_barrier_with_HSE06_edges_eV": 0.62, "ceramic_HSE06_gap_on_its_mesh_eV": 4.86, "barrier_range_over_the_middle_atoms_eV": 0.54, "barrier_definition": "The bulk's HSE06 conduction edge, lined up on the electrostatic potential at the slab's middle atoms, less the slab's r²SCAN+rVV10 Fermi level. The range is the span of those atoms' line-ups. That span is between single sites of a thin, relaxed slab, and isn't the mean's error. In 173 test designs the innermost atoms alone moved the mean by at most about 0.25 eV.", "bulk_HSE06_and_r2SCAN_edges_seconds_on_16_CPUs": 61, "crystals": ["CaMoO₄ is indexed in I41/a, with a = 5.202 Å, c = 11.306 Å, as DFT relaxed it. It started from the Crystallography Open Database's entry 1570754, which PET-MAD relaxed first."], "structure_relaxed_by_PET_MAD": {"cell_angstrom": [[0.0, 6.744, 0.0], [-7.357, 0.0, 0.0], [0.0, 0.0, 27.383]], "elements": ["O", "O", "O", "O", "Ca", "Ca", "Mo", "Mo", "O", "O", "O", "O", "O", "O", "O", "O", "Ca", "Ca", "Mo", "Mo", "O", "O", "O", "O", "O", "O", "O", "O", "Ca", "Ca", "Mo", "Mo", "O", "O", "O", "O", "Cu", "Cu", "Cu", "Cu", "Cu", "Cu", "Cu", "Cu", "Cu", "Cu", "Cu", "Cu", "Cu", "Cu", "Cu", "Cu", "Cu", "Cu", "Cu", "Cu", "Cu", "Cu", "Cu", "Cu", "Cu", "Cu", "Cu", "Cu", "Cu", "Cu", "Cu", "Cu"], "positions_angstrom": [[-1.695, 5.919, 5.5], [-1.399, 2.214, 6.372], [-6.949, 4.402, 6.59], [-5.829, 1.802, 6.787], [-5.646, 6.228, 7.315], [-3.587, 2.626, 7.288], [-1.885, 6.106, 7.173], [-7.3, 2.782, 7.171], [-3.403, 0.334, 7.366], [-2.314, 4.508, 7.869], [-0.401, 0.045, 7.966], [-5.136, 4.104, 8.541], [-0.275, 2.772, 8.938], [-5.15, 0.11, 9.483], [-3.348, 2.328, 9.581], [-2.224, 6.48, 10.025], [-1.839, 4.098, 10.274], [0.0, 0.726, 10.274], [-5.518, 4.098, 10.274], [-3.678, 0.726, 10.274], [-6.946, 5.106, 10.667], [-5.85, 2.511, 11.02], [-4.064, 4.689, 11.11], [-1.523, 2.069, 11.671], [-4.016, 0.718, 12.036], [-1.487, 4.778, 12.526], [-6.925, 0.313, 12.763], [-5.805, 4.499, 13.272], [-5.515, 2.168, 13.334], [-3.606, 5.414, 13.338], [-1.846, 2.108, 13.416], [-7.347, 5.412, 13.279], [-3.321, 3.069, 13.792], [-2.184, 0.513, 14.073], [-0.37, 2.726, 14.227], [-0.44, 5.465, 14.988], [-1.778, 7.901, 16.448], [0.293, 6.44, 16.505], [-5.221, 8.015, 16.465], [-3.578, 6.222, 16.503], [-1.629, 4.656, 16.443], [0.161, 9.496, 16.309], [-5.357, 4.558, 16.462], [-3.483, 9.74, 16.337], [-1.644, 9.662, 18.192], [0.183, 8.011, 18.271], [-5.334, 9.665, 18.247], [-3.476, 8.004, 18.254], [-1.64, 6.291, 18.285], [0.192, 4.569, 18.235], [-5.339, 6.288, 18.276], [-3.466, 4.574, 18.25], [-1.645, 7.978, 20.103], [0.194, 6.292, 20.103], [-5.323, 7.978, 20.103], [-3.484, 6.292, 20.103], [-1.645, 4.606, 20.103], [0.194, 9.664, 20.103], [-5.323, 4.606, 20.103], [-3.484, 9.664, 20.103], [-1.645, 9.664, 21.883], [0.194, 7.978, 21.883], [-5.323, 9.664, 21.883], [-3.484, 7.978, 21.883], [-1.645, 6.292, 21.883], [0.194, 4.606, 21.883], [-5.323, 6.292, 21.883], [-3.484, 4.606, 21.883]]}, "structure_relaxed_by_DFT": {"cell_angstrom": [[0.0, 6.744, 0.0], [-7.357, 0.0, 0.0], [0.0, 0.0, 27.383]], "elements": ["O", "O", "O", "O", "Ca", "Ca", "Mo", "Mo", "O", "O", "O", "O", "O", "O", "O", "O", "Ca", "Ca", "Mo", "Mo", "O", "O", "O", "O", "O", "O", "O", "O", "Ca", "Ca", "Mo", "Mo", "O", "O", "O", "O", "Cu", "Cu", "Cu", "Cu", "Cu", "Cu", "Cu", "Cu", "Cu", "Cu", "Cu", "Cu", "Cu", "Cu", "Cu", "Cu", "Cu", "Cu", "Cu", "Cu", "Cu", "Cu", "Cu", "Cu", "Cu", "Cu", "Cu", "Cu", "Cu", "Cu", "Cu", "Cu"], "positions_angstrom": [[-1.695, 5.919, 5.5], [-1.399, 2.214, 6.372], [-6.949, 4.402, 6.59], [-5.829, 1.802, 6.787], [-5.646, 6.228, 7.315], [-3.587, 2.626, 7.288], [-1.885, 6.106, 7.173], [-7.3, 2.782, 7.171], [-3.403, 0.334, 7.366], [-2.314, 4.508, 7.869], [-0.401, 0.045, 7.966], [-5.136, 4.104, 8.541], [-0.275, 2.772, 8.938], [-5.15, 0.11, 9.483], [-3.348, 2.328, 9.581], [-2.224, 6.48, 10.025], [-1.839, 4.098, 10.274], [0.0, 0.726, 10.274], [-5.518, 4.098, 10.274], [-3.678, 0.726, 10.274], [-6.961, 5.102, 10.61], [-5.83, 2.5, 10.982], [-4.064, 4.717, 11.075], [-1.532, 2.065, 11.582], [-4.017, 0.725, 12.02], [-1.509, 4.778, 12.468], [-6.923, 0.315, 12.686], [-5.798, 4.481, 13.173], [-5.527, 2.161, 13.366], [-3.589, 5.402, 13.35], [-1.841, 2.118, 13.343], [-7.343, 5.402, 13.206], [-3.32, 3.07, 13.746], [-2.163, 0.528, 14.027], [-0.368, 2.727, 14.16], [-0.419, 5.439, 14.912], [-1.769, 7.893, 16.352], [0.322, 6.418, 16.404], [-5.24, 8.034, 16.399], [-3.603, 6.239, 16.41], [-1.66, 4.671, 16.364], [0.155, 9.525, 16.249], [-5.335, 4.546, 16.39], [-3.473, 9.726, 16.263], [-1.644, 9.659, 18.094], [0.176, 7.999, 18.168], [-5.34, 9.67, 18.165], [-3.48, 8.0, 18.163], [-1.644, 6.296, 18.182], [0.187, 4.576, 18.134], [-5.34, 6.285, 18.189], [-3.464, 4.579, 18.155], [-1.649, 7.977, 19.988], [0.19, 6.291, 19.988], [-5.327, 7.977, 19.988], [-3.488, 6.291, 19.988], [-1.649, 4.605, 19.988], [0.19, 9.663, 19.988], [-5.327, 4.605, 19.988], [-3.488, 9.663, 19.988], [-1.649, 9.663, 21.769], [0.19, 7.977, 21.769], [-5.327, 9.663, 21.769], [-3.488, 7.977, 21.769], [-1.649, 6.291, 21.769], [0.19, 4.605, 21.769], [-5.327, 6.291, 21.769], [-3.488, 4.605, 21.769]]}, "run_times": ["search of a film's placings with PET-MAD (68 atoms): 84 s on 16 vCPUs (AMD EPYC).", "r²SCAN+rVV10 relaxation of a slab, 5 runs (32 to 68 atoms): 28 to 211 s each on 16 vCPUs (AMD EPYC, Intel Xeon).", "r²SCAN+rVV10 levels of a slab (68 atoms): 61 s on 16 vCPUs (AMD EPYC)."]}